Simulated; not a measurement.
{"formula": "MgW0.5Mo0.5O4", "space_group": "P2/c", "property": "random alloy", "of": {"alloy": "MgW1-xMoxO4", "x": 0.5}, "method": {"name": "r²SCAN on a special quasirandom cell of 120 atoms, at 0 K and without the entropy of mixing; the gap is HSE06's without spin–orbit coupling, self-consistent on one k-point, plus what a dense mesh adds in the end members, and with degenerate band edges averaged", "program": "The DFT code, and icet 4.0 for the arrangement", "known_error": "In our tests on 35 oxides of early transition metals to which it gave over 4 eV, HSE06's gap was always wider than the measured one, mostly an edge of absorption, by 1.0 eV on average; in 15 alloys, mostly of tetrahedral semiconductors, its bowing was 0.2 eV off on average."}, "notes": ["A point with no name holds a band edge of an end member, and in the alloy may lie on a valley's slope.", "In our tests two codes' mixing energies differed by up to 1.3 meV per atom, which here would be 0.03 eV in the interaction parameter.", "The formation energy is relative to hcp Mg, bcc W, bcc Mo and O₂ molecules.", "Coordinates of k are in the reciprocal axes of the conventional cell."], "caution": "Some of these results are doubtful; see the notes after them.", "values": {"band_gap_eV": 4.2, "band_gap_with_spin_orbit_eV": 4.19, "gap_type": null, "valence_top_at": "near k = (0.31, 0, −0.3)", "conduction_bottom_at": "zone-boundary point k = (0, 0.5, 0)", "least_direct_gap_eV": 4.21, "gaps_to_the_conduction_edge_at_other_points_eV": {"near k = (0, 0.34, 0)": 4.27, "near k = (0.5, 0.44, 0)": 4.44, "near k = (0.26, 0.36, −0.25)": 4.44, "near k = (0.4, 0.29, 0.11)": 4.48, "Γ": 4.54}, "bowing_at_this_x_eV": 0.91, "end_members_gaps_in_this_structure_eV": {"MgWO4": 4.87, "MgMoO4": 3.95}, "mixing_energy_meV_per_atom": -0.1, "interaction_parameter_eV_per_shared_site": -0.002, "formation_energy_eV_per_atom": -2.57, "density_g_per_cm3": 5.79, "volume_Å3_per_atom": 10.91, "volume_above_vegards_law_percent": 0.0}, "structure": {"cell": {"a": 4.688, "b": 5.692, "c": 4.905, "beta": 90.26}, "sites": [["Mg", "2e", 0, 0.174, 0.25], [{"W": 0.5, "Mo": 0.5}, "2f", 0.5, 0.6859, 0.25], ["O", "4g", 0.2433, 0.1223, 0.5986], ["O", "4g", 0.2838, 0.3928, 0.0615]], "relaxed_in": "r²SCAN", "starting_structure": "one between the relaxed MgWO4 and MgMoO4, both begun in the structure of MgWO4, which is a measured one from the Crystallography Open Database"}, "ground_state": {"method": "r²SCAN", "program": "dft", "energy_above_hull_meV_per_atom": 3}, "notes_on_the_results": {"notes": ["The direct and indirect gaps are too close to tell which is the smaller.", "Among measured and predicted phases the hull is of MgMoO4 (C2/m) and MgWO4 (P2/c), and lies 3 meV per atom below the end members in this structure, from which the mixing energy is taken.", "The structure is the supercell's average, in MgWO4's symmetry, and the atoms lie up to 0.03 Å from its sites. A learned potential took the relaxation's first steps, and DFT finished it."]}, "run_times": {"this_property": ["r²SCAN single point, 3 runs (12 atoms): from 8 s (300 k-points) to 19 s (72 k-points, spin-polarised) on 4 vCPUs, summing to 39 s.", "r²SCAN relaxation (12 atoms, 72 k-points, 7 steps): 10 s on 4 vCPUs (Intel Xeon 6975P-C).", "r²SCAN single point with band energies, 3 runs (12 atoms, 72 k-points): from 5 s (bands at 30 k-points) to 30 s (bands at 163 k-points) on 4 vCPUs, summing to 40 s.", "r²SCAN+SOC single point with band energies (12 atoms, 48 k-points, bands at 14 k-points): 18 s on 4 vCPUs (Intel Xeon Platinum 8488C).", "The learned potential PET-MAD, first guess at the structure, which DFT may not use (12 atoms): 16 s on 4 vCPUs (AMD EPYC).", "r²SCAN single point, 4 runs (12 atoms): from 7 s (80 k-points) to 16 s (300 k-points) on 4 vCPUs, summing to 48 s.", "r²SCAN relaxation (12 atoms, 72 k-points, 6 steps): 18 s on 4 vCPUs (Intel Xeon).", "r²SCAN relaxation (120 atoms, 2×2×2 k-mesh, 5 steps): 2.0 min on 16 vCPUs (Intel Xeon).", "r²SCAN single point with band energies, 2 runs: 9 s (12 atoms, 72 k-points, bands at 139 k-points) and 54 s (120 atoms, 1 k-point, bands at 10 k-points) on 16 vCPUs (Intel Xeon).", "r²SCAN single point with band energies, 4 runs (12 atoms): from 6 s (10 k-points, bands at 8 k-points) to 10 s (72 k-points, bands at 20 k-points) on 4 vCPUs (Intel Xeon), summing to 31 s.", "The learned potential PET-MAD, relaxations of the shaken end members, with the choice of their supercell (120 atoms): 64 s on 4 vCPUs (AMD EPYC).", "HSE06 single point with band energies, 4 runs (12 atoms, bands at 8 k-points): from 11 s (48 k-points) to 20 s (72 k-points) on 16 vCPUs (Intel Xeon), summing to 62 s.", "icet and the learned potential PET-MAD, search for a special quasirandom structure, and its relaxation to start DFT from (120 atoms): 39 s on 4 vCPUs (AMD EPYC).", "r²SCAN+SOC single point with band energies, 2 runs (12 atoms, 10 k-points, bands at 8 k-points): 12 to 13 s each on 4 vCPUs (Intel Xeon).", "HSE06 single point with unfolded bands (120 atoms, 1 k-point, bands at 8 k-points): 50 min on 16 vCPUs (Intel Xeon).", "Together these used 15 vCPU-hours.", "Of these, the runs added for a random alloy's supercell (methods run: r²SCAN, a learned potential, HSE06, r²SCAN+SOC) used 15 vCPU-hours.", "A calculation may also rest on runs that weren't added for it.", "Its runs, timed or not, include those on its pure end members."]}}